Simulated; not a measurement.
{"formula": "Ca2Ga5Al3", "space_group": "P-4m2", "property": "plasma frequency and Fermi velocity", "method": {"name": "r²SCAN", "program": "The DFT code and BoltzTraP2 26.3.1", "known_error": "In our tests on 28 metals, its plasma frequencies missed the measured ones by 13% in the median and were mostly too high, most of all in the magnets Fe and FeSn, at 1.7 and 2.6 times the measured."}, "notes": ["BoltzTraP2 interpolated the bands from 4464 irreducible k-points. The sums over the Fermi surface are at 300 K, without spin–orbit coupling. The plasma frequency is Drude's, unscreened. All electrons are taken to have one mean free path λ, which isn't calculated. Correlations that make electrons heavier are left out."], "values": {"plasma_frequency_eV": 4.68, "rms_fermi_velocity_1e5_m_per_s": 9.65, "resistivity_times_mean_free_path_1e-16_ohm_m2": 23.4, "lowest_plasma_frequency_eV": 2.32, "highest_plasma_frequency_eV": 5.49, "resistivity_times_mean_free_path_along_best_axis_1e-16_ohm_m2": 17.3, "resistivity_times_mean_free_path_along_worst_axis_1e-16_ohm_m2": 76.2}, "structure": {"cell": {"a": 4.34, "c": 10.779}, "sites": [["Ca", "2g", 0, 0.5, 0.244], ["Ga", "1a", 0, 0, 0], ["Ga", "1b", 0.5, 0.5, 0], ["Ga", "1c", 0.5, 0.5, 0.5], ["Ga", "2g", 0, 0.5, 0.8675], ["Al", "1d", 0, 0, 0.5], ["Al", "2g", 0, 0.5, 0.6374]], "relaxed_in": "r²SCAN", "starting_structure": "a calculated one from the Alexandria database"}, "ground_state": {"method": "r²SCAN", "program": "dft", "energy_above_hull_meV_per_atom": 65, "magnetic_order": "none"}, "notes_on_the_results": {"notes": ["The plasma frequency is 5.49 eV in the ab plane and 2.32 along c, with a root mean square of 4.68. On their own k-mesh, these sums have 0.18 states per eV and atom at the Fermi level.", "The resistivity times λ is 17.3 × 10⁻¹⁶ Ω m² in the ab plane and 76.2 along c, with a harmonic mean of 23.4."]}, "run_times": {"this_property": ["r²SCAN single point with band energies (10 atoms, 256 k-points, bands at 50 k-points): 30 s on 4 vCPUs (Intel Xeon).", "r²SCAN single point with band energies, 11 runs (10 atoms, 256 k-points): from 10 s (bands at 320 k-points) to 83 s (bands at 1,650 k-points) on 16 vCPUs, summing to 5.1 min.", "BoltzTraP2, band interpolation and Boltzmann transport, 5 runs (10 atoms): from 5 s (5 bands, 50 irreducible k-points) to 27 s (6 bands, 1,650 irreducible k-points) on 4 vCPUs (AMD EPYC), summing to 62 s.", "BoltzTraP2, band interpolation and Boltzmann transport (10 atoms, 6 bands, 4,464 irreducible k-points): 1.9 min on 32 vCPUs (AMD EPYC).", "Together these used 2.5 vCPU-hours."]}}